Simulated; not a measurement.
{"material": "amorphous Si₅₉Al₂₅La₁₆ oxynitride with 27% N", "nominal_atomic_percent": {"Al": 9.68, "La": 6.2, "N": 16.54, "O": 44.72, "Si": 22.85}, "how_its_cells_were_made": "The learned potential PET-MAD-S 1.6 cooled 6 melts of about 100 atoms (starting temperature 3700 to 4300 K) at 82 to 94 K/ps, with its pressure corrected to DFT's, to 45% of their starting temperature, and then to 300 K in a few ps. VASP, in r²SCAN+rVV10 without spin, then relaxed each glass's atoms and volume at 0 K. Springs kept the hot anions from pairing. So fast a quench leaves more disorder than a real glass has, and the composition may really crystallise or unmix.", "cells": 6, "density": {"method": "The volume that VASP's r²SCAN+rVV10 gave after the learned potential's quench.", "known_error": "It was 4% from the measured density (root mean square) in 45 oxide glasses and dense films.", "g_per_cm3": 3.49}, "thermal_conductivity": {"method": "Calculated by the harmonic theory of Allen and Feldman, in r²SCAN+rVV10 without spin, by our plane-wave PAW DFT code. That relaxed each cell's atoms again at its volume, to 0.003 eV/Å, and found its force constants by perturbation theory, at 500 eV and Γ. They were interpolated to 4×4×4 wavevectors, with the long-ranged forces of the Born charges. A mode's diffusivity sums its couplings to the others by the heat flux, and we gave that sum's delta function a Gaussian's standard deviation of 1.4 to 1.5 meV, which is four spacings of the lower half of the modes. The modes have Bose–Einstein statistics, and the structure is frozen at every temperature. Anharmonicity, the long free paths of sound waves, any electrons' heat and a film's interfaces are left out.", "known_error": "It usually reads low, and it failed its check on films. For about 55 bulk oxide glasses at room temperature, it gave a median 0.8 of the measured value, and 0.65 to 1.1 for eight in ten. About a quarter of those were measured as diffusivities, which we multiplied by our own heat capacities. For 19 oxide and nitride films the median was 0.8 too, but that range was 0.5 to 1.6, and it predicted the changes between one laboratory's films no better than assuming none. In–Zn and In–Ga–Zn oxides read 0.45 to 0.75, and no oxide of Hf or Zr could be checked. Other temperatures are nearly unchecked, and the cold values can be much lower still, as Si₃N₄'s was at 100 K.", "numerical_tests": "In tests on three to fourteen oxide cells each, other k-points, a higher cutoff or HSE06 moved the value at 300 K by under 2%. Twice the atoms moved Al₂O₃'s by 2%, and SiO₂'s by −1 ± 8%. VASP's force constants, with our own sum, agreed within 3% in two cells.", "at_300_k_w_per_m_k": 0.874, "its_standard_error_over_the_cells": 0.02, "by_cell_at_300_k_w_per_m_k": {"1": 0.855, "2": 0.837, "3": 0.831, "4": 0.911, "5": 0.929, "6": 0.883}, "thermal_diffusivity_at_300_k_mm2_per_s": 0.434, "by_temperature_w_per_m_k": {"100 K": 0.382, "150 K": 0.565, "200 K": 0.701, "250 K": 0.8, "300 K": 0.874, "400 K": 0.974, "500 K": 1.03, "600 K": 1.07}}, "minimum_thermal_conductivity": {"method": "Cahill and Pohl's formula, for comparison, with the speeds of sound from Voigt's averages of VASP's r²SCAN+rVV10 elastic constants. For those a learned potential proposed how the ions follow a strain.", "known_error": "For about 75 oxides and nitrides, the value at 300 K was a median 1.0 times the measured one, and 0.7 to 1.6 for eight in ten. Such cells' Young's moduli average about a fifth under the measured ones, so the speeds are probably a tenth low.", "longitudinal_and_transverse_speeds_km_per_s": [6.41, 3.5], "at_300_k_w_per_m_k": 1.1, "at_high_temperature_w_per_m_k": 1.4}, "thermodynamics": {"method": "Our harmonic sums over the same r²SCAN+rVV10 modes of our DFT code, at constant volume.", "known_error": "They weren't checked against measurements. They leave out anharmonicity, expansion, the glass transition and the configurational entropy.", "heat_capacity_j_per_g_k": {"100 K": 0.2, "150 K": 0.32, "200 K": 0.422, "250 K": 0.507, "300 K": 0.577, "400 K": 0.68, "500 K": 0.746, "600 K": 0.79}, "vibrational_entropy_at_300_k_j_per_k_and_mole_of_atoms": 14.6, "zero_point_energy_mev_per_atom": 95.3}, "vibrations": {"method": "Our sums over the same harmonic r²SCAN+rVV10 modes and Allen–Feldman diffusivities of our DFT code, with the cells pooled. A participation ratio is 1 where all atoms share a mode's energy equally.", "known_error": "They weren't checked against measurements. In four cells of various glasses, VASP's wavenumbers agreed within about 5 cm⁻¹ (root mean square). So small a cell describes the lowest band poorly, and overstates a localised mode's participation ratio.", "columns": ["per cent of the modes", "their mean diffusivity in mm²/s", "per cent of the conductivity at 300 K", "their mean participation ratio at Γ", "per cent of the infrared intensity at Γ, by the Born charges of every cell"], "by_wavenumber_per_cm": {"0 to 100": [5.7, 0.654, 13.6, 0.13, 0.7], "100 to 200": [12.1, 0.544, 23.1, 0.37, 2.4], "200 to 300": [13.1, 0.505, 21.6, 0.45, 3.0], "300 to 400": [12.9, 0.457, 17.3, 0.46, 5.7], "400 to 500": [11.7, 0.383, 11.4, 0.45, 9.4], "500 to 600": [8.4, 0.296, 5.3, 0.37, 7.0], "600 to 700": [7.3, 0.247, 3.2, 0.31, 7.7], "700 to 800": [6.5, 0.166, 1.5, 0.22, 10.2], "800 to 900": [6.4, 0.158, 1.1, 0.16, 17.3], "900 to 1000": [6.5, 0.181, 1.0, 0.16, 17.6], "1000 to 1100": [6.1, 0.209, 0.8, 0.15, 13.1], "1100 to 1200": [2.9, 0.2, 0.3, 0.07, 5.3], "1200 to 1300": [0.3, 0.098, 0.0, 0.03, 0.4]}}, "dielectric_response": {"method": "Perturbation theory in r²SCAN+rVV10 by our DFT code, on a shifted 2×2×2 mesh, with the ions' part from the harmonic modes at Γ. One soft mode can dominate that part in a cell, so these are medians over every cell.", "known_error": "These weren't themselves checked against measurements. In 356 oxide cells both constants were a median 2% above those of a method in VASP, whose static constant erred by about 25% against measured oxides. That one was 1.6 to 1.8 times too high for five of nine films with much La or Zr, and only 0.4 to 0.6 of the four highest measured constants, those of Nb₂O₅, SrTa₂O₆, LaLuO₃ and a bismuth borate.", "electronic_dielectric_constant": 3.13, "static_dielectric_constant": 9.34, "mean_born_charges_e": {"Al": 2.7, "La": 3.98, "N": -2.26, "O": -1.93, "Si": 3.2}}, "run_times": ["r²SCAN+rVV10 relaxation, perturbation theory with a field and Allen–Feldman sums in our DFT code, 6 runs (98 to 103 atoms): 290 to 464 s each on 16 vCPUs (AMD EPYC)."]}